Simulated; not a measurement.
{"formula": "Sr2Bi2O5", "space_group": "Pnma", "property": "orbital make-up of the electronic states", "method": {"name": "r²SCAN, with Löwdin's projections of the states", "program": "our DFT code", "known_error": "In our tests on 61 crystals, our DFT code and VASP agreed within 0.05 eV on a centre and 1 point on a share nine times in ten, but another choice of orbitals often changes a share by 10 to 60% of itself, and typically moves a centre by 0.1 eV, or by 0.3 for an early metal's d and 0.7 for a metal's p."}, "notes": ["Our DFT code projects the states on free atoms' orbitals, made orthogonal by Löwdin's method, and our own script averages over energy, so counts and shares are approximate.", "A shell's centre is the mean energy of the middle 80% of its filled states, over all its element's atoms, and its marks are the means around their 10% and 90% points. Its count includes its share of the bonds, so a formally empty shell has one too.", "What a shell has below the lowest energy that is counted, as in the 2s bands of N, O and F, is left out, so its count can be short.", "Energies are from the valence-band top, and states are counted down to −12 eV, or −17 for Bi 6s. A shell may have gaps between its marks, so its centre is a mean and needn't be a level. Weight in a distant band can pull a mark far out, and the centre too.", "The shares of the highest filled and the lowest empty state are means over any states that are degenerate with them. Those within 0.3 eV can differ, since a flatter band nearby can outweigh that state.", "The rest of the states lies in shells that aren't named, such as most elements' outer s, or in no orbital, as between the atoms. Most metals' empty p shells aren't projected on, so their neighbours' counts and shares take in part of that weight.", "The empty d shell of Sr is projected on for the shares, and not for the counts.", "The d shell of Sr is wide enough to take in part of the neighbours' states, so its weight in the filled states can be too high.", "These states are calculated without spin–orbit coupling, which would split Bi 6p."], "caution": "The crystal's structure or ground state is in some doubt; see the notes after the results.", "values": {"filled_shells": {"Bi 6s": {"electrons_per_atom": 1.5, "centre_eV": -8.21, "lower_mark_eV": -9.6, "upper_mark_eV": -1.6}, "Bi 6p": {"electrons_per_atom": 1.6, "centre_eV": -2.95, "lower_mark_eV": -4.7, "upper_mark_eV": -1.0}, "O 2p": {"electrons_per_atom": 5.1, "centre_eV": -1.73, "lower_mark_eV": -3.8, "upper_mark_eV": -0.7}}, "shares_within_0.3_eV_of_the_valence_band_top_percent": {"O 2p": 70, "Bi 6p": 13, "Bi 6s": 12, "Sr 4d": 3, "the rest": 2}, "shares_within_0.3_eV_of_the_conduction_band_bottom_percent": {"Bi 6p": 55, "O 2p": 22, "Sr 4d": 5, "Bi 6s": 3, "the rest": 14}, "shares_of_the_highest_filled_state_percent": {"O 2p": 67, "Bi 6s": 16, "Bi 6p": 14, "Sr 4d": 1, "the rest": 2}, "shares_of_the_lowest_empty_state_percent": {"Bi 6p": 57, "O 2p": 21, "Sr 4d": 6, "Bi 6s": 3, "the rest": 14}}, "structure": {"cell": {"a": 14.385, "b": 6.185, "c": 7.671}, "sites": [["Sr", "4c", 0.0533, 0.25, 0.1233], ["Sr", "4c", 0.0661, 0.25, 0.6267], ["Bi", "4c", 0.3089, 0.25, 0.369], ["Bi", "4c", 0.3161, 0.25, 0.8836], ["O", "4c", 0.258, 0.25, 0.6282], ["O", "8d", 0.0864, 0.5102, 0.3674], ["O", "8d", 0.0929, 0.511, 0.882]], "relaxed_in": "r²SCAN", "starting_structure": "a calculated one from the Materials Project"}, "ground_state": {"method": "r²SCAN", "program": "our DFT code", "energy_above_hull_meV_per_atom": 0, "magnetic_order": "none"}, "notes_on_the_results": {"notes": ["The remaining notes are on the crystal's structure and ground state.", "Learned potentials relaxed some other structures of this formula and put them higher, and DFT didn't calculate them, so one may still be lower.", "Without spin–orbit coupling, a wide gap in r²SCAN of an oxide of Bi is typically within about 10% of the measured edge of absorption."]}, "run_times": {"this_property": ["Our DFT code, r²SCAN single point with density of states, 2 runs (36 atoms, 48 k-points, 288-point k-mesh for the density of states): 77 s to 1.9 min each on 16 vCPUs.", "Of these, the runs added for the analysis of the shells used 21 vCPU-minutes.", "Of these, the runs added for the analysis of the band edges used 31 vCPU-minutes."]}}